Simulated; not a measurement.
{"formula": "BaMn2P2", "space_group": "I4/mmm", "property": "sound speeds, the Debye temperature, and rough estimates of the thermal conductivity", "method": {"name": "Christoffel's equation for sound, starting from the crystal as relaxed in r²SCAN+rVV10", "program": "dft", "run_in": "r²SCAN+rVV10", "by_quantity": ["Debye temperature, longitudinal speed of sound, transverse speed of sound: r²SCAN+rVV10, from the elastic constants"], "in_general": "The elastic constants, from strained cells in the ground state's own method, give the speeds and the Debye temperature. Cahill's model gives the conductivity of a glass, and Slack's formula a rough one for the crystal, with no scattering calculated and the anharmonicity guessed from Poisson's ratio. In our test on 51 measured crystals, with r²SCAN's elastic constants, Slack's was typically off by a factor of 2.6, either way. The ground state's own program gives the stresses. Our own scripts fit the elastic constants to them, and apply the published formulas."}, "values": {"longitudinal_sound_speed_of_a_polycrystal_in_km/s": 4.71, "shear_sound_speed_of_a_polycrystal_in_km/s": 2.8, "Debye_mean_of_the_sound_speeds_in_km/s": 3.09, "highest_sound_speed_in_any_direction_in_km/s": 5.12, "lowest_sound_speed_in_any_direction_in_km/s": 2.57, "acoustic_impedance_of_a_polycrystal_in_MRayl": 23.1, "Debye_temperature_from_the_elastic_constants_in_K": 333, "least_lattice_thermal_conductivity_at_300_K_by_Cahill's_model_in_W/(m_K)": 0.7, "lattice_thermal_conductivity_at_300_K_by_Slack's_formula_in_W/(m_K)": 12.2}, "structure": {"cell": {"a": 4.015, "c": 12.978}, "sites": [["Ba", "2a", 0, 0, 0], ["Mn", "4d", 0, 0.5, 0.25], ["P", "4e", 0, 0, 0.3551]], "relaxed_in": "r²SCAN+rVV10", "starting_structure": "a measured one from the Crystallography Open Database"}, "notes_on_the_results": {"notes": ["Sound, from the elastic constants by the DFT code's r²SCAN+rVV10: in a polycrystal 4.71 km/s lengthwise and 2.80 in shear, from a bulk modulus of 57.3 GPa, a shear modulus of 38.6 GPa and a density of 4.91 g/cm³. Its acoustic impedance is 23.1 MRayl.", "The three waves' speeds in km/s are 5.12, 2.99 and 2.57 along a; 4.37, 2.57 and 2.57 along c. Over all directions they range from 2.57 to 5.12.", "Debye temperature: 333 K, from a mean speed of 3.09 km/s, which is over the single crystal's directions and weights the slowest waves most.", "Cahill's model gives 0.70 W/(m K) at 300 K for the conductivity that its lattice would have as a glass, which is roughly the least that it could have.", "Slack's formula gives 12 W/(m K) at 300 K, for 5 atoms in the primitive cell and a Grüneisen parameter of 1.39, which is only guessed from Poisson's ratio, 0.22. No scattering of phonons was calculated."]}, "run_times": {"this_calculation": ["r²SCAN+rVV10 relaxation in a fixed cell for the elastic constants, 5 runs (5 atoms, 17×17×17 k-mesh, spin-polarised): from 47 s (2 steps) to 15 min (5 steps) on 16 vCPUs, summing to 27 min."]}}